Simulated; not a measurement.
{"formula": "Sr6Ni2RuO12", "space_group": "C2/m", "property": "Mössbauer parameters", "of": {"nucleus": "99Ru"}, "method": {"name": "r²SCAN", "program": "dft", "known_error": "In our tests its isomer shifts missed 11 measured ones by 0.06 mm/s on average, of a range of 1.9."}, "notes": ["The parameters are for atoms at rest. Velocities are for the γ ray of 89.4 keV. They are calculated without the U, on the structure and in the magnetic order that r²SCAN+U gave. The coupling is eQVzz, for the excited level's tabulated quadrupole moment Q of +231 mb (Stone, IAEA, INDC(NDS)-0833, 2021).", "The hyperfine field rests on the calculated magnetic order, leaves out its orbital and dipolar parts, which can be as large, and isn't given as a value. In our tests on two oxides, with parallel spins, it was 0.9 and 2.9 times the measured one.", "The isomer shift is against Ru metal, from the density at the nucleus by a straight line that is fitted to the measured shifts of 11 sites. Four of those are complex ions, which we calculated in salts of our own choice. We haven't compared this nucleus's calculated couplings with measured ones.", "The gradients are those of the magnetic state, whose order, uneven filling of the orbitals or slight distortion can give a site a gradient or an asymmetry that the structure's symmetry forbids.", "The gradient at Ru depends on how its open d shell is filled, which spin–orbit coupling, left out here, can change. In our tests on four salts of Fe with nearly degenerate d orbitals, the splittings were mostly 1.6 to 3 times too large.", "The remaining notes are on the crystal's structure and ground state.", "r²SCAN+U can choose the wrong magnetic order, or give one to a crystal that really has none."], "caution": "The crystal's structure or ground state is in some doubt; see the notes after the results.", "structure": {"cell": {"a": 16.412, "b": 5.445, "c": 6.787, "beta": 113.7}, "sites": [["Sr", "4i", 0.1246, 0, 0.7183], ["Sr", "4i", 0.2189, 0, 0.2855], ["Sr", "4i", 0.4515, 0, 0.7078], ["Ni", "4i", 0.3324, 0, 0.9997], ["Ru", "2a", 0, 0, 0], ["O", "4e", 0.25, 0.25, 0], ["O", "4i", 0.0537, 0, 0.3189], ["O", "4i", 0.2818, 0, 0.6859], ["O", "4i", 0.3859, 0, 0.3141], ["O", "8j", 0.0815, 0.248, 0.9995]], "relaxed_in": "r²SCAN+U (U = 2.4 eV on Ni)", "starting_structure": "a guess, made by putting other elements into another crystal's structure, and relaxing or resizing it with learned potentials"}, "values": {"sites": {"Ru": {"isomer_shift_mm_per_s": 0.13, "quadrupole_coupling_mm_per_s": -0.33, "Vzz_1e21_V_per_m2": -4.21, "asymmetry": 0.08, "Vzz_axis": "towards a neighbouring O", "contact_hyperfine_field_T": null}}}, "ground_state": {"method": "r²SCAN+U", "program": "dft", "energy_above_hull_meV_per_atom": 1, "magnetic_order": "ferromagnetic", "kind_of_order_is_decided_in_this_method": false}, "notes_on_the_results": {"notes": ["At Ru the calculation gives a contact hyperfine field of −35.7 T, counted as positive along the crystal's net spin moment.", "By Löwdin's projections, Ru's d orbitals hold 5.99 electrons, and dxy + dx²−y² − (dxz + dyz)/2 − dz² is −0.13, with z along the axis of Vzz. These counts move charge from anions to cations, so they compare only between sites with like neighbours, and to about 0.03 electron. A positive imbalance makes Vzz more positive, but uneven p orbitals, which aren't counted, often outweigh it.", "The remaining notes are on the crystal's structure and ground state.", "The magnetic order is undecided, since the lowest states are too close to rank with confidence.", "The electrons with a U may settle in several states, and this is the lowest that a search found in this cell.", "The crystal comes out as a metal with its U, which suits insulators: a U favours moments, and an order of charges or orbitals that would open a gap can be missed.", "The ground state leaves out spin–orbit coupling, which is strong on Ru, and can change or remove the moments, and with them the order and any gap."]}, "run_times": {"this_property": ["r²SCAN single point (21 atoms, 36 k-points, spin-polarised): 53 s on 4 vCPUs (AMD EPYC).", "r²SCAN single point, 2 runs (21 atoms, 320 k-points, spin-polarised): 73 to 82 s each on 16 vCPUs (AMD EPYC).", "r²SCAN single point with electric field gradients, 2 runs (21 atoms, spin-polarised): 70 s (320 k-points) and 2.6 min (768 k-points) on 16 vCPUs (AMD EPYC).", "Together these used 1.8 vCPU-hours."]}}